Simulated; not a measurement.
{"formula": "RbTmO2", "space_group": "R-3m", "property": "point defect", "of": {"defect": "Mg on Tm's site"}, "method": {"name": "r²SCAN supercell at one k-point, searched from several starting structures in PBEsol, relaxed in VASP, given its energies by single points in our DFT code, corrected for its size, and set against HSE06's band edges", "program": "VASP 6.6.1 for the supercells' structures, with our DFT code for their energies, our DFT code for the band edges and the permittivity, and pydefect 0.10.1 for the correction", "known_error": "Twenty-four acceptors' levels were 0.26 eV from measured ones on average, and mostly too deep, and localised holes were up to 0.8 eV too deep; formation energies were 0.5 eV off for Schottky and Frenkel pairs, nearly all in halides, and a like calculation of neutral oxygen vacancies was 0.8 eV off. All those tests but the oxygen vacancies' had VASP's energies for the supercells, and not our DFT code's. The cells weren't relaxed again in our DFT code, which would usually change the energies only slightly. A capture's relaxation and emission peak are more sensitive to that."}, "notes": ["Charges from +3 to −1 were calculated, in a supercell of 48 atoms whose images lie 9.6 Å apart. There, at one mean-value k-point, away from Γ, VASP relaxed 16 defect structures with PBEsol, and then, with r²SCAN, the best at each charge that the defect held. A relaxation stops, often at its first step in the second functional, once it is predicted to gain under 4 meV more in the first or 8 meV in the second, and that gain is counted. One that runs out of steps may have up to 50 meV left. The size correction (after Kumagai and Oba) uses a static permittivity of 9.8 to 15.9 by axis.", "Aligned by the mean electrostatic potential, HSE06's valence-band top lies 0.73 eV below r²SCAN's, and its conduction-band bottom 0.29 eV above r²SCAN's, whose gap is 4.14 eV with the supercell's settings. The 4f electrons of Tm are held in the core, so any band edge, level or trapping that they would bring is left out. Unless it is said below, a deep level stays put while those edges move, so its depth changes by that edge's shift.", "This Mg has no valence electron left to give once the defect's charge is −1, so at +1 the further holes are on the host's atoms. Only the nearest neighbours are listed, so longer bonds may be left out. HSE06 often makes so wide a gap too narrow, by a few tenths of an eV or, in the widest, by over 2 eV, so levels may lie further from one edge or both than is given, and one just inside the true gap may be missed. The edges' error also passes into the formation energies of charged states, and of those with a shallow or localised carrier.", "The remaining notes are on the crystal's structure and ground state.", "Tm is calculated as trivalent, with its 4f electrons held in the core, so their moment and levels are left out. Its PAW file is pslibrary's, regenerated with an added f projector that was set by agreement with VASP.", "Tm's empty 4f level may really lie below the conduction band, and narrow the gap.", "The gap in r²SCAN is usually too narrow, unless a real 4f level lies inside it."], "caution": "Some of these results are doubtful; see the notes after them.", "structure": {"cell": {"a": 3.413, "c": 19.455}, "sites": [["Rb", "3a", 0, 0, 0], ["Tm", "3b", 0, 0, 0.5], ["O", "6c", 0, 0, 0.2244]], "relaxed_in": "r²SCAN", "starting_structure": "a measured one from the Crystallography Open Database"}, "values": {"host_band_gap_eV": 5.16, "stable_charges": [1, 0, -1], "transition_levels": [{"charges": "+1/0", "above_valence_band_eV": null, "below_conduction_band_eV": null}, {"charges": "0/-1", "above_valence_band_eV": 1.14, "below_conduction_band_eV": 4.02, "kind": "hole localised at the defect"}], "formation_energy_with_fermi_level_at_valence_band_top_eV": {"+1": null, "0": 1.72, "-1": 2.86}, "formation_energy_with_fermi_level_in_mid_gap_eV": 0.28, "growth_for_these_energies": {"favours_the_defect": "most", "chemical_potentials_from_elements_at_0_K_eV": {"Mg": -4.64, "Tm": -8.59}, "in_equilibrium_with": ["solid MgO from the Materials Project", "solid Rb₂O₂ from the Materials Project"]}, "unpaired_electrons_outside_4f_shells": {"+1": null, "0": 1, "-1": 0}, "capture_of_a_carrier": {"charge_before": 0, "captures": "electron", "zero_phonon_line_eV": 4.02, "relaxation_energy_eV": 1.23, "mean_phonon_energy_meV": 46, "huang_rhys_factor": 26.9, "classical_barrier_to_nonradiative_capture_eV": 1.59, "emission_peak_if_radiative_eV": 2.79, "emission_width_at_300_K_eV": 0.66}}, "ground_state": {"method": "r²SCAN", "program": "our DFT code", "energy_above_hull_meV_per_atom": 0, "magnetic_order_without_4f_moments": "none"}, "notes_on_the_results": {"notes": ["The formation energies and levels are from single points in our DFT code with r²SCAN, at the same k-point, on the structures that VASP relaxed: the perfect cell's and the defect's at charges of +3, +2, +1, 0 and −1, and also as the trapped hole distorts it. The elements' energies are our DFT code's too, as the chemical potentials are. The structures, the spins, the orbitals that decide which states count and the relaxation that follows a capture are VASP's. So are r²SCAN's own gap and band edges above, and the energy by which the perfect crystal traps a carrier, which therefore compares only roughly with the energies here. Our DFT code holds the 4f electrons of Tm in the core too, with an f projector that was set by agreement with VASP.", "The level (+1/0) isn't settled, since if the localised hole comes out too deep, it comes out too near the valence band. At the level (0/−1) the hole is localised on a pair of O that were 2.98 Å apart. Its energy is taken from the orbital that it empties, in the distorted cell with that orbital filled, since r²SCAN would spread it out, and moves with the valence-band top from r²SCAN to HSE06.", "At a charge of −1, it has 6 O at 2.25 to 2.31 Å, where Tm had 6 O at 2.27 Å. At a charge of +1, it has 6 O at 2.03 to 2.41 Å, where Tm had 6 O at 2.27 Å, and lies 0.3 Å off the site, and 2 O atoms have moved 0.7 Å towards the defect's site, and two O have formed a bond of 1.56 Å. At a charge of 0 the defect has the localised hole. It is shared by two O, which close from 2.98 to 2.60 Å and hold 42% and 39% of its orbital.", "At a charge of 0 the defect can capture an electron from the conduction-band bottom, which frees 4.02 eV. The atoms then move, by 2.8 amu^½ Å in mass-weighted distance, and give 1.23 eV to phonons, so the emission peaks at 2.79 eV. Of that relaxation, 0.44 eV is the correction for the cell's size, mostly for the ions' polarisation beyond it. The motion and its forces are only those within the cell. By the forces that set off that motion, the phonons' mean energy is 46 meV, and so the Huang–Rhys factor is 27. That makes the band 0.56 eV wide at half its height in the cold, and 0.66 eV at 300 K. The two states' parabolas cross 1.6 eV up, which is the classical barrier to capture without light. Any error in HSE06's gap passes into these energies. Stiff modes rule the phonons' mean energy, so the Huang–Rhys factor is a lower bound. In our tests in GaN, this method's emission peaks were 0.15 to 0.9 eV too low.", "By this method a hole also traps itself in the perfect crystal, by 0.49 eV, so no more than the rest of its depth binds it to the defect.", "O₂ is taken as no richer than at 1000 K and 1 bar, and all else is at 0 K. With the Fermi level less than 2.30 eV below the conduction-band bottom its energy is below zero, so it would form until it had pushed the Fermi level back.", "Another form of this crystal is 2 meV per atom lower, so this one may be unstable to a distortion that this supercell can't hold.", "With two or more holes, this defect may have a lower structure than the search found, since two O atoms can then bond, and not every pair was tried. So the values that this is likeliest to change aren't given, and the others are for the structures that were found."]}, "run_times": {"this_property": ["Our DFT code, r²SCAN single point (4 atoms, 196 k-points): 5 s on 4 vCPUs (Intel Xeon).", "Our DFT code, HSE06 single point with band energies (4 atoms, 100 k-points, bands at 1 k-point): 30 s on 16 vCPUs (Intel Xeon).", "Our DFT code, r²SCAN single point with band energies (4 atoms, 432 k-points, bands at 4 k-points): 6 s on 4 vCPUs (Intel Xeon).", "Our DFT code, r²SCAN DFPT Γ-point phonons, permittivity and Born charges with their ground state (4 atoms, 196 k-points, 256-point k-mesh for the field's response in a reduced basis, 672-point k-mesh for the sum of the electric susceptibility): 2.7 min on 4 vCPUs (Intel Xeon).", "pydefect, finite-size charge corrections, 25 runs: 2 to 3 s each on 4 vCPUs (AMD EPYC), summing to 62 s.", "Our DFT code, r²SCAN single point, 7 runs (48 atoms, 1 k-point): from 17 s (charged cell) to 30 s (spin-polarised, charged cell) on 16 vCPUs (Intel Xeon), summing to 2.5 min.", "Our DFT code, r²SCAN single point with band energies (4 atoms, 432 k-points, bands at 22 k-points): 4 s on 16 vCPUs (Intel Xeon).", "Its runs, timed or not, include those on the perfect crystal, and any on an element, but not those behind its hull of competing phases."]}}